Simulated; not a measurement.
{"formula": "Rb3Zn2CoF9", "space_group": "P-3m1", "property": "magnetic ground state among collinear orders", "method": {"name": "r²SCAN+U (U = 2.3 eV on Co)", "program": "dft", "known_error": "On oxides and halides with a U in our tests, it told rightly whether a magnet has a net moment or is an antiferromagnet in 158 of 184, missed measured ordered moments by 0.3 μB on average, and gave an order to 10 of 11 that really have none. Its competing phases and elements may have used any of our builds. Put on one zero, their energies agreed within 0.13 meV per atom in nine of ten, but about one magnetic run in fifty ended in another state."}, "notes": ["The moments are spins alone, and a site's is that within a sphere whose radius is about 0.4 of its atom's shortest bond.", "In our tests on five chlorides and bromides, the gap in r²SCAN with a U was up to 1.5 eV too narrow. We have tested no fluoride, whose gap may be several eV too narrow.", "The nearest spins form triangles, whose three spins can't all be opposed. So a non-collinear order, which this search leaves out, may be lower."], "caution": "Some of these results are doubtful; see the notes after them.", "values": {"magnetic_order": "antiferromagnetic", "kind_of_order_is_decided_in_this_method": true, "net_moment_μB_per_formula_unit": 0.0, "site_moments_μB": {"Co": [2.66, -2.66]}, "list_of_orders": [{"order": "the ground state's order (spins opposed in 2/3 of the Co–Co pairs at 5.82 Å and all at 7.12 Å)", "energy_meV_per_magnetic_atom": -1.2}, {"order": "spins opposed in 2/3 of the Co–Co pairs at 5.82 Å and none at 7.12 Å", "energy_meV_per_magnetic_atom": -1.2}, {"order": "spins opposed in none of the Co–Co pairs at 5.82 Å and all at 7.12 Å", "energy_meV_per_magnetic_atom": 0.0}, {"order": "parallel spins", "energy_meV_per_magnetic_atom": 0}]}, "structure": {"cell": {"a": 5.818, "c": 7.121}, "sites": [["Rb", "1a", 0, 0, 0], ["Rb", "2d", "1/3", "2/3", 0.3335], ["Zn", "2d", "1/3", "2/3", 0.8338], ["Co", "1b", 0, 0, 0.5], ["F", "3e", 0.5, 0, 0], ["F", "6i", 0.1675, 0.8325, 0.6669]], "relaxed_in": "r²SCAN+U (U = 2.3 eV on Co)", "starting_structure": "a calculated one from the Alexandria database"}, "ground_state": {"method": "r²SCAN+U", "program": "dft", "energy_above_hull_meV_per_atom": 1}, "notes_on_the_results": {"notes": ["By their coarse meshes of k-points, the list's energies can be several meV off.", "Spins are opposed in 2/3 of the Co–Co pairs at 5.82 Å and in all at 7.12 Å. The spins form alternating (011) layers, 4.1 Å apart.", "This is the lowest state found from five collinear starts. The list's distances and energies, per Co, are from rougher runs with fewer k-points, on the structure relaxed from parallel spins. With the full k-points, and relaxed only where that promised a gain, this state lies 1.2 meV per Co below parallel spins. Relaxing this order promised next to no gain, so its structure is the one to which the parallel start relaxed. The list leaves out the state without moments, which lies at +2866.", "The electrons with a U may settle in several states, and this is the lowest that a search found in this cell."]}}